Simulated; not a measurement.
{"formula": "Na2MoO4", "space_group": "Fd-3m", "property": "relaxed structure and ground state", "method": {"name": "PBE", "program": "VASP 6.6.1", "in_general": "The crystal is relaxed with density functional theory in VASP, a plane-wave PAW code, using PBE, a GGA functional, with spin. DFT starts from a learned potential's guess (PET-MAD or PET-OMat) where that lies near the starting structure, and from the starting structure too where the guess goes far. A few collinear magnetic orders are tried wherever a moment survives, and the relaxation keeps the starting symmetry unless such an order lowers it. All this is at 0 K, for perfectly ordered crystals, without zero-point energy, spin–orbit coupling, a Hubbard U or long-range dispersion forces. VASP gives the energies, forces and stresses, and our own optimiser moves the atoms and the cell, with the stress corrected for the finite cutoff."}, "structure": {"origin_choice": 2, "cell": {"a": 9.221}, "sites": [["Na", "16c", 0, 0, 0], ["Mo", "8b", 0.375, 0.375, 0.375], ["O", "32e", 0.2632, 0.2632, 0.2632]], "relaxed_in": "PBE", "starting_structure": "a measured one from the Crystallography Open Database", "before_relaxation": {"space_group": "Fd-3m", "origin_choice": 2, "cell": {"a": 9.109}, "sites": [["Na", "16c", 0, 0, 0], ["Mo", "8b", 0.375, 0.375, 0.375], ["O", "32e", 0.2627, 0.2627, 0.2627]]}}, "values": {"volume_Å3_per_atom": 14.0, "density_g_per_cm3": 3.49, "formation_energy_eV_per_atom": -2.081, "band_gap_eV": 4.35, "least_direct_gap_eV": 4.37, "magnetic_order": "none"}, "measured": ["Measured at 298 K: a = 9.109 Å (Fortes, Acta Crystallographica E, 2015; COD 2240655). The relaxed volume is 3.7% larger. In the measured cell, the relaxed fractional coordinates put every atom within 0.01 Å of its measured place."], "notes_on_the_results": {"notes": ["Relaxed Na₂MoO₄: space group Fd-3m, 14 atoms in the primitive cell, 14.00 Å³ per atom, 3.49 g/cm³", "Neighbours: Na has 6 O at 2.43 Å [NaO₆ octahedron, angles 84 to 96°]. Mo has 4 O at 1.79 Å [MoO₄ tetrahedron]. O has 1 Mo at 1.79 Å and 3 Na at 2.43 Å. The shortest Na–Na distance is 3.26 Å, Na–Mo 3.82 Å and Mo–Mo 3.99 Å.", "Formation energy: −2.081 eV per atom, from bcc Na (space group Im-3m), bcc Mo (space group Im-3m) and O₂ molecules.", "Magnetism: no moments survive from a start with parallel spins.", "Band gap (PBE): 4.35 eV, indirect, from Γ to a point near k = (0.49, 0, 0). The least direct gap is 4.37 eV, at Γ. Here k is in the reciprocal axes of the conventional cell."]}, "run_times": {"this_calculation": ["VASP, PBE single point, 2 runs (14 atoms): 31 s (3×3×3 k-mesh, spin-polarised, light settings) and 32 s (5×5×5 k-mesh) on 16 vCPUs (AMD EPYC).", "The learned potential PET-OMat, finite-difference Hessian to precondition DFT's relaxation (14 atoms): 13 s on 4 vCPUs (AMD EPYC).", "VASP, PBE relaxation (14 atoms, 3×3×3 k-mesh, 3 steps): 27 s on 16 vCPUs (Intel Xeon).", "VASP, PBE single point with band energies (14 atoms, 4×4×4 k-mesh, bands at 41 k-points): 56 s on 16 vCPUs (Intel Xeon).", "Together these used 40 vCPU-minutes."]}}